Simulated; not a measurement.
{"formula": "SnGe2Se3", "space_group": "P3m1", "property": "refractive index and optical absorption", "method": {"name": "r²SCAN+rVV10 by independent particles, moved to HSE06's gap, without excitons, local fields, phonons or spin–orbit coupling", "program": "dft", "known_error": "In our tests on 54 crystals with direct gaps over 1.2 eV, it missed the refractive index measured below the gap by 3% on average, while Abbe numbers were about a quarter too high, and absorption near the edge was often only half the measured."}, "caution": "The crystal's structure or ground state is in some doubt; see the notes after the results.", "structure": {"cell": {"a": 4.005, "c": 10.487}, "sites": [["Sn", "1a", 0, 0, 0], ["Ge", "1b", "1/3", "2/3", 0.3425], ["Ge", "1c", "2/3", "1/3", 0.659], ["Se", "1a", 0, 0, 0.5326], ["Se", "1b", "1/3", "2/3", 0.8497], ["Se", "1c", "2/3", "1/3", 0.2155]], "relaxed_in": "r²SCAN+rVV10", "starting_structure": "a calculated one from the Open Quantum Materials Database"}, "values": {"refractive_index_at_long_wavelengths": 5.2, "electronic_permittivity": 27.0, "refractive_index_at_589_nm": 5.71, "refractive_index_at_589_nm_by_polarisation": {"across c": 5.85, "along c": 5.46}, "birefringence_at_long_wavelengths": 0.085, "birefringence_at_589_nm": 0.393, "abbe_number": null, "onset_of_direct_absorption_at_1_per_μm_eV": 0.49, "onset_above_band_gap_eV": 0.01, "onset_of_direct_absorption_at_10_per_μm_eV": 1.07, "direct_absorption_at_589_nm_per_μm": 59, "efficiency_of_an_ideal_solar_cell_0.5_μm_thick_by_direct_absorption_percent": 13.7}, "ground_state": {"method": "r²SCAN+rVV10", "program": "dft", "energy_above_hull_meV_per_atom": 63, "magnetic_order": "none"}, "notes_on_the_results": {"notes": ["Every transition is moved up by 0.10 eV, which makes the least direct gap 0.49 eV, as in HSE06. That is also its band gap, to within 0.02 eV.", "The transition across r²SCAN+rVV10's least direct gap, at L, is weak: its Kane energy 2|p|²/m is 0.99 eV, as a mean over polarisations (0.94 across c and 1.1 along c). The first transition at that point whose mean Kane energy is 1 eV or more lies 0.82 eV higher.", "Up to 7 eV, the mean ε₂, smoothed, has a peak of 38 at 2.6 eV.", "Light of 589 nm lies above the direct gap, so the index there is the real part of a complex one, which we haven't tested and which can change fast with the wavelength. The mean index doesn't rise from 656 nm to 486, where it is 5.65 and 4.93, so it has no Abbe number.", "Sunlight (AM1.5G) offers 66.8 mA/cm² above the band gap of 0.48 eV, of which a film 500 nm thick on a mirror, with no reflection at its front, absorbs 65.8. With only the radiative loss of a perfect absorber with that gap, a film's efficiency would be 13.7%.", "Spin–orbit coupling, which is left out, narrows the band gap by 0.08 eV, but hardly changes the least direct one.", "The onsets share the error of HSE06's gap. In our tests on 27 semiconductors to which it gave under 1 eV, HSE06 missed the measured gap by 0.2 eV on average.", "The remaining notes are on the crystal's structure and ground state.", "In r²SCAN+rVV10, a gap as narrow as this crystal's is often half the real one, or less."]}, "run_times": {"this_property": ["HSE06 single point with band energies, 2 runs (6 atoms, 144 k-points): 35 s (bands at 1 k-point) and 51 s (bands at 7 k-points) on 16 vCPUs (AMD EPYC).", "r²SCAN+rVV10 single point with independent-particle optics, 2 runs (6 atoms, 243 k-points): 20 s (1 k-point for the optics, 9 empty bands) and 7.1 min (28 empty bands) on 4 vCPUs (AMD EPYC).", "Together these used 53 vCPU-minutes."]}}